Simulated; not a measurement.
{"formula": "HgO", "space_group": "P3_221", "property": "electronic permittivity and Born charges", "method": {"name": "HSE06 perturbation theory, with the ions held, on the structure from r²SCAN+rVV10", "program": "dft", "known_error": "In our tests of HSE06 on 19 crystals without moments, the electronic permittivity was typically 2% from the measured one, and at worst 35% too low."}, "notes": ["The indices and the reflectance, at normal incidence, hold well below the gap and above the vibrations, and the polarisability is by Clausius and Mossotti's relation. A single permittivity is a mean over directions, and the single index and the reflectance follow from the mean electronic permittivity. The principal indices are listed lowest first, and the birefringence is their spread.", "Tensors have x along a and y in the plane of a and b, and a Born tensor is that of the atom at its site's listed position, with a row for each direction of the field.", "The structure's stability wasn't tested in HSE06.", "The values leave out spin–orbit coupling.", "The remaining notes are on the crystal's structure and ground state.", "The gap in r²SCAN+rVV10 is typically 20 to 30% too narrow, by our tests."], "structure": {"cell": {"a": 3.567, "c": 8.732}, "sites": [["Hg", "3a", 0.2426, 0, "2/3"], ["O", "3b", 0.537, 0, "1/6"]], "relaxed_in": "r²SCAN+rVV10", "starting_structure": "a calculated one from the Materials Project"}, "values": {"electronic_permittivity": 5.13, "refractive_index": 2.27, "principal_refractive_indices": [2.185, 2.185, 2.419], "birefringence": 0.234, "reflectance_below_the_gap": 0.15, "electronic_polarisability_Å3_per_formula_unit": 4.44, "electronic_permittivity_tensor": [[4.77, 0, 0], [0, 4.77, 0], [0, 0, 5.85]], "born_charges_e": [{"site": "Hg", "mean": 2.01, "tensor": [[1.36, 0, 0], [0, 2.18, -0.19], [0, -0.77, 2.5]]}, {"site": "O", "mean": -2.01, "tensor": [[-1.77, 0, 0], [0, -1.77, -0.11], [0, -0.32, -2.5]]}]}, "measured": ["Measured on HgO (montroydite, Pnma): refractive index 2.5 (at 589 nm).", "Measured on HgO (yellow, Pnma): refractive index 2.37.", "Measured on HgO (montroydite, Pnma): size of the birefringence 0.28 (at 671 nm, greatest minus least index, Li light)."], "ground_state": {"method": "r²SCAN+rVV10", "program": "dft", "energy_above_hull_meV_per_atom": 0, "magnetic_order": "none"}, "run_times": {"this_property": ["HSE06 single point (6 atoms, 50 k-points): 6 s on 16 vCPUs (AMD EPYC).", "HSE06 DFPT permittivity and Born charges with their ground state (6 atoms, 50 k-points, 72-point k-mesh for the field's response in a reduced basis, 32-point k-mesh for the exact exchange in that response): 11 min on 16 vCPUs (AMD EPYC).", "Together these used 3.1 vCPU-hours."]}}